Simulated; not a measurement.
{"series": "The ions of Cr(CO)4L (L neutral), in the gas", "what_changes": "the ligand L", "about": "These values are gathered from the members' own records, and the series may have further members that aren't given here. A pair of members is compared in the methods that have both. The methods disagree on it if two put it in opposite orders, each by more than any stated margin, and it's otherwise too close to tell if one is within that margin. Signs are counted likewise. A percentage is null where the mean size is within the margin. Agreement between methods doesn't show that they're right.", "quantities": [{"quantity": "the vertical ionisation energy, in eV", "methods_and_checks": ["Single points in PySCF, in a triple-zeta basis with diffuse functions (quadruple zeta for CCSD(T)), on ωB97X-D3(BJ) structures, with a shared spin–orbit shift and, unless the value is vertical, zero-point energy. A member may never have been made. The check that follows covers only the members that are marked as within it. On 24 measured vertical ionisation energies of transition metals' compounds (d⁰ and d¹⁰ halides and oxides, metallocenes and two carbonyls), ωB97M-V is off by a mean of 0.22 eV (2.3%), which passes the limit of 5% that was set beforehand, as do its trends."], "members": [{"member": "Cr(C2H4)(CO)4 (L = C2H4, ethylene)", "ωB97M-V": 7.61, "PBE0-D3(BJ)": 7.83, "r²SCAN-D4": 8.03, "B2GP-PLYP-D3(BJ)": 8.62}, {"member": "Cr(C2Me2)(CO)4 (L = C2Me2, 2-butyne)", "ωB97M-V": 7.48, "PBE0-D3(BJ)": 7.62, "r²SCAN-D4": 7.72, "B2GP-PLYP-D3(BJ)": 8.2}, {"member": "Cr(CO)5 (L = CO, carbonyl)", "note": "It's within the check. ωB97M-V lies 0.30 eV outside the other functionals' range for this value, so the main value is unsure. In smaller compounds of transition metals where it did so, CCSD(T) usually lay towards the others.", "ωB97M-V": 7.93, "PBE0-D3(BJ)": 8.23, "r²SCAN-D4": 8.49, "B2GP-PLYP-D3(BJ)": 8.99}, {"member": "Cr(CO)4(N2) (L = N2, dinitrogen)", "note": "It's within the check. ωB97M-V lies 0.32 eV outside the other functionals' range for this value, so the main value is unsure. In smaller compounds of transition metals where it did so, CCSD(T) usually lay towards the others.", "ωB97M-V": 7.68, "PBE0-D3(BJ)": 8.0, "r²SCAN-D4": 8.29, "B2GP-PLYP-D3(BJ)": 8.8}, {"member": "Cr(CO)4(CNMe) (L = CNMe, methyl isocyanide)", "note": "It's within the check. The double hybrid lies 0.61 eV outside the other functionals' range for this value. Either side may be wrong, as where one determinant describes a species badly.", "ωB97M-V": 7.04, "PBE0-D3(BJ)": 7.31, "r²SCAN-D4": 7.54, "B2GP-PLYP-D3(BJ)": 8.15}, {"member": "Cr(CO)4(PF3) (L = PF3, trifluorophosphine)", "ωB97M-V": 8.12, "PBE0-D3(BJ)": 8.37, "r²SCAN-D4": 8.57, "B2GP-PLYP-D3(BJ)": 9.14}, {"member": "Cr(CO)4(PH3) (L = PH3, phosphine)", "note": "The double hybrid lies 0.63 eV outside the other functionals' range for this value. Either side may be wrong, as where one determinant describes a species badly.", "ωB97M-V": 7.39, "PBE0-D3(BJ)": 7.62, "r²SCAN-D4": 7.84, "B2GP-PLYP-D3(BJ)": 8.47}, {"member": "Cr(CO)4(PMe3) (L = PMe3, trimethylphosphine)", "note": "The double hybrid lies 0.71 eV outside the other functionals' range for this value. Either side may be wrong, as where one determinant describes a species badly.", "ωB97M-V": 7.0, "PBE0-D3(BJ)": 7.19, "r²SCAN-D4": 7.39, "B2GP-PLYP-D3(BJ)": 8.11}, {"member": "Cr(CO)4(NH3) (L = NH3, ammine)", "note": "The double hybrid lies 0.72 eV outside the other functionals' range for this value. Either side may be wrong, as where one determinant describes a species badly.", "ωB97M-V": 7.12, "PBE0-D3(BJ)": 7.36, "r²SCAN-D4": 7.59, "B2GP-PLYP-D3(BJ)": 8.3}, {"member": "Cr(CO)4(NMe3) (L = NMe3, trimethylamine)", "note": "The double hybrid lies 0.79 eV outside the other functionals' range for this value. Either side may be wrong, as where one determinant describes a species badly.", "ωB97M-V": 6.99, "PBE0-D3(BJ)": 7.2, "r²SCAN-D4": 7.41, "B2GP-PLYP-D3(BJ)": 8.2}, {"member": "Cr(CO)4(NCMe) (L = NCMe, acetonitrile)", "note": "The double hybrid lies 0.69 eV outside the other functionals' range for this value. Either side may be wrong, as where one determinant describes a species badly.", "ωB97M-V": 6.84, "PBE0-D3(BJ)": 7.12, "r²SCAN-D4": 7.36, "B2GP-PLYP-D3(BJ)": 8.06}, {"member": "Cr(CO)4(OH2) (L = OH2, aqua)", "note": "The double hybrid lies 0.69 eV outside the other functionals' range for this value. Either side may be wrong, as where one determinant describes a species badly.", "ωB97M-V": 7.23, "PBE0-D3(BJ)": 7.48, "r²SCAN-D4": 7.7, "B2GP-PLYP-D3(BJ)": 8.38}, {"member": "Cr(CO)4(SMe2) (L = SMe2, dimethyl sulfide)", "note": "The double hybrid lies 0.73 eV outside the other functionals' range for this value. Either side may be wrong, as where one determinant describes a species badly.", "ωB97M-V": 7.07, "PBE0-D3(BJ)": 7.27, "r²SCAN-D4": 7.46, "B2GP-PLYP-D3(BJ)": 8.19}], "agreement": {"margin": 0.05, "all methods": {"on_each_member's_sign": {"agree": 13, "disagree": 0}, "on_each_pair's_order": {"agree": 63, "disagree": 3, "too_close_to_tell": 12}}, "PBE0-D3(BJ) against ωB97M-V": {"on_each_member's_sign": {"agree": 13, "disagree": 0}, "on_each_pair's_order": {"agree": 71, "disagree": 0, "too_close_to_tell": 7}, "mean_difference": 0.238, "mean_absolute_difference_as_percent_of_the_mean_size": 3.2, "mean_absolute_difference_in_changes_between_members_as_percent_of_their_mean_size": 12.3}, "r²SCAN-D4 against ωB97M-V": {"on_each_member's_sign": {"agree": 13, "disagree": 0}, "on_each_pair's_order": {"agree": 67, "disagree": 1, "too_close_to_tell": 10}, "mean_difference": 0.453, "mean_absolute_difference_as_percent_of_the_mean_size": 6.2, "mean_absolute_difference_in_changes_between_members_as_percent_of_their_mean_size": 22.1}, "B2GP-PLYP-D3(BJ) against ωB97M-V": {"on_each_member's_sign": {"agree": 13, "disagree": 0}, "on_each_pair's_order": {"agree": 65, "disagree": 3, "too_close_to_tell": 10}, "mean_difference": 1.09, "mean_absolute_difference_as_percent_of_the_mean_size": 14.8, "mean_absolute_difference_in_changes_between_members_as_percent_of_their_mean_size": 27.9}}}, {"quantity": "the adiabatic ionisation energy, in eV", "methods_and_checks": ["Single points in PySCF, in a triple-zeta basis with diffuse functions (quadruple zeta for CCSD(T)), on ωB97X-D3(BJ) structures, with a shared spin–orbit shift and, unless the value is vertical, zero-point energy. A member may never have been made. Each ion has the lowest form that any start reached. Other isomers weren't searched for, and may lie lower. The check that follows covers only the members that are marked as within it. On 23 measured adiabatic ionisation energies of transition metals' compounds (small oxides, carbonyls, Cp compounds and three monofluorides), ωB97M-V is off by a mean of 0.22 eV (2.9%), which passes the limit of 5% that was set beforehand, as do its trends."], "members": [{"member": "Cr(C2H4)(CO)4 (L = C2H4, ethylene)", "note": "The methods disagree on the spin of Cr(C2H4)(CO)4⁺: the doublet is lower in r²SCAN-D4 and B2GP-PLYP-D3(BJ), by up to 0.41 eV. The relaxed Cr(C2H4)(CO)4⁺ is taken as the quartet in every method. ωB97M-V lies 0.51 eV outside the other functionals' range for this value, so the main value is unsure. In smaller compounds of transition metals where it did so, CCSD(T) usually lay towards the others. Its own record has more doubts.", "ωB97M-V": 6.96, "PBE0-D3(BJ)": 7.47, "r²SCAN-D4": 8.07, "B2GP-PLYP-D3(BJ)": 8.85}, {"member": "Cr(C2Me2)(CO)4 (L = C2Me2, 2-butyne)", "note": "ωB97M-V lies 0.32 eV outside the other functionals' range for this value, so the main value is unsure. In smaller compounds of transition metals where it did so, CCSD(T) usually lay towards the others.", "ωB97M-V": 7.07, "PBE0-D3(BJ)": 7.38, "r²SCAN-D4": 7.6, "B2GP-PLYP-D3(BJ)": 8.15}, {"member": "Cr(CO)5 (L = CO, carbonyl)", "note": "It's within the check. The methods disagree on the spin of Cr(CO)5⁺: the quartet is lower in ωB97M-V, by up to 0.03 eV. The relaxed Cr(CO)5⁺ is taken as the doublet in every method. ωB97M-V lies 0.53 eV outside the other functionals' range for this value, so the main value is unsure. In smaller compounds of transition metals where it did so, CCSD(T) usually lay towards the others.", "ωB97M-V": 7.45, "PBE0-D3(BJ)": 7.98, "r²SCAN-D4": 8.37, "B2GP-PLYP-D3(BJ)": 8.86}, {"member": "Cr(CO)4(N2) (L = N2, dinitrogen)", "note": "The methods disagree on the spin of Cr(CO)4(N2)⁺: the doublet is lower in r²SCAN-D4 and B2GP-PLYP-D3(BJ), by up to 0.19 eV. The relaxed Cr(CO)4(N2)⁺ is taken as the quartet in every method. ωB97M-V lies 0.57 eV outside the other functionals' range for this value, so the main value is unsure. In smaller compounds of transition metals where it did so, CCSD(T) usually lay towards the others. Its own record has more doubts.", "ωB97M-V": 6.92, "PBE0-D3(BJ)": 7.49, "r²SCAN-D4": 8.21, "B2GP-PLYP-D3(BJ)": 8.82}, {"member": "Cr(CO)4(CNMe) (L = CNMe, methyl isocyanide)", "note": "The methods disagree on the spin of Cr(CO)4(CNMe)⁺: the doublet is lower in r²SCAN-D4 and B2GP-PLYP-D3(BJ), by up to 0.39 eV. The relaxed Cr(CO)4(CNMe)⁺ is taken as the quartet in every method. ωB97M-V lies 0.52 eV outside the other functionals' range for this value, so the main value is unsure. In smaller compounds of transition metals where it did so, CCSD(T) usually lay towards the others. Its own record has more doubts.", "ωB97M-V": 6.51, "PBE0-D3(BJ)": 7.03, "r²SCAN-D4": 7.59, "B2GP-PLYP-D3(BJ)": 8.43}, {"member": "Cr(CO)4(PF3) (L = PF3, trifluorophosphine)", "note": "The methods disagree on the spin of Cr(CO)4(PF3)⁺: the quartet is lower in ωB97M-V, by up to 0.02 eV. The relaxed Cr(CO)4(PF3)⁺ is taken as the doublet in every method. ωB97M-V lies 0.43 eV outside the other functionals' range for this value, so the main value is unsure. In smaller compounds of transition metals where it did so, CCSD(T) usually lay towards the others.", "ωB97M-V": 7.55, "PBE0-D3(BJ)": 7.98, "r²SCAN-D4": 8.31, "B2GP-PLYP-D3(BJ)": 8.9}, {"member": "Cr(CO)4(PH3) (L = PH3, phosphine)", "note": "The methods disagree on the spin of Cr(CO)4(PH3)⁺: the doublet is lower in r²SCAN-D4 and B2GP-PLYP-D3(BJ), by up to 0.34 eV. The relaxed Cr(CO)4(PH3)⁺ is taken as the quartet in every method. ωB97M-V lies 0.44 eV outside the other functionals' range for this value, so the main value is unsure. In smaller compounds of transition metals where it did so, CCSD(T) usually lay towards the others. Its own record has more doubts.", "ωB97M-V": 6.73, "PBE0-D3(BJ)": 7.17, "r²SCAN-D4": 7.73, "B2GP-PLYP-D3(BJ)": 8.63}, {"member": "Cr(CO)4(PMe3) (L = PMe3, trimethylphosphine)", "note": "The methods disagree on the spin of Cr(CO)4(PMe3)⁺: the doublet is lower in r²SCAN-D4 and B2GP-PLYP-D3(BJ), by up to 0.46 eV. The relaxed Cr(CO)4(PMe3)⁺ is taken as the quartet in every method. ωB97M-V lies 0.38 eV outside the other functionals' range for this value, so the main value is unsure. In smaller compounds of transition metals where it did so, CCSD(T) usually lay towards the others. Its own record has more doubts.", "ωB97M-V": 6.47, "PBE0-D3(BJ)": 6.84, "r²SCAN-D4": 7.35, "B2GP-PLYP-D3(BJ)": 8.39}, {"member": "Cr(CO)4(NH3) (L = NH3, ammine)", "note": "The methods disagree on the spin of Cr(CO)4(NH3)⁺: the doublet is lower in B2GP-PLYP-D3(BJ), by up to 0.24 eV. The relaxed Cr(CO)4(NH3)⁺ is taken as the quartet in every method. ωB97M-V lies 0.43 eV outside the other functionals' range for this value, so the main value is unsure. In smaller compounds of transition metals where it did so, CCSD(T) usually lay towards the others. Its own record has more doubts.", "ωB97M-V": 6.4, "PBE0-D3(BJ)": 6.83, "r²SCAN-D4": 7.41, "B2GP-PLYP-D3(BJ)": 8.35}, {"member": "Cr(CO)4(NMe3) (L = NMe3, trimethylamine)", "note": "The methods disagree on the spin of Cr(CO)4(NMe3)⁺: the doublet is lower in r²SCAN-D4 and B2GP-PLYP-D3(BJ), by up to 0.44 eV. The relaxed Cr(CO)4(NMe3)⁺ is taken as the quartet in every method. ωB97M-V lies 0.42 eV outside the other functionals' range for this value, so the main value is unsure. In smaller compounds of transition metals where it did so, CCSD(T) usually lay towards the others. Its own record has more doubts.", "ωB97M-V": 6.32, "PBE0-D3(BJ)": 6.74, "r²SCAN-D4": 7.29, "B2GP-PLYP-D3(BJ)": 8.31}, {"member": "Cr(CO)4(NCMe) (L = NCMe, acetonitrile)", "note": "The methods disagree on the spin of Cr(CO)4(NCMe)⁺: the doublet is lower in r²SCAN-D4 and B2GP-PLYP-D3(BJ), by up to 0.29 eV. The relaxed Cr(CO)4(NCMe)⁺ is taken as the quartet in every method. ωB97M-V lies 0.48 eV outside the other functionals' range for this value, so the main value is unsure. In smaller compounds of transition metals where it did so, CCSD(T) usually lay towards the others. Its own record has more doubts.", "ωB97M-V": 6.2, "PBE0-D3(BJ)": 6.68, "r²SCAN-D4": 7.27, "B2GP-PLYP-D3(BJ)": 8.17}, {"member": "Cr(CO)4(OH2) (L = OH2, aqua)", "note": "The methods disagree on the spin of Cr(CO)4(OH2)⁺: the doublet is lower in r²SCAN-D4 and B2GP-PLYP-D3(BJ), by up to 0.29 eV. The relaxed Cr(CO)4(OH2)⁺ is taken as the quartet in every method. ωB97M-V lies 0.45 eV outside the other functionals' range for this value, so the main value is unsure. In smaller compounds of transition metals where it did so, CCSD(T) usually lay towards the others. Its own record has more doubts.", "ωB97M-V": 6.49, "PBE0-D3(BJ)": 6.94, "r²SCAN-D4": 7.58, "B2GP-PLYP-D3(BJ)": 8.43}, {"member": "Cr(CO)4(SMe2) (L = SMe2, dimethyl sulfide)", "note": "The methods disagree on the spin of Cr(CO)4(SMe2)⁺: the quartet is lower in ωB97M-V, by up to 0.05 eV. The relaxed Cr(CO)4(SMe2)⁺ is taken as the doublet in every method. ωB97M-V lies 0.37 eV outside the other functionals' range for this value, so the main value is unsure. In smaller compounds of transition metals where it did so, CCSD(T) usually lay towards the others. Its own record has more doubts.", "ωB97M-V": 6.63, "PBE0-D3(BJ)": 7.0, "r²SCAN-D4": 7.3, "B2GP-PLYP-D3(BJ)": 8.06}], "agreement": {"margin": 0.05, "all methods": {"on_each_member's_sign": {"agree": 13, "disagree": 0}, "on_each_pair's_order": {"agree": 52, "disagree": 16, "too_close_to_tell": 10}}, "PBE0-D3(BJ) against ωB97M-V": {"on_each_member's_sign": {"agree": 13, "disagree": 0}, "on_each_pair's_order": {"agree": 69, "disagree": 2, "too_close_to_tell": 7}, "mean_difference": 0.448, "mean_absolute_difference_as_percent_of_the_mean_size": 6.6, "mean_absolute_difference_in_changes_between_members_as_percent_of_their_mean_size": 17.7}, "r²SCAN-D4 against ωB97M-V": {"on_each_member's_sign": {"agree": 13, "disagree": 0}, "on_each_pair's_order": {"agree": 60, "disagree": 8, "too_close_to_tell": 10}, "mean_difference": 0.952, "mean_absolute_difference_as_percent_of_the_mean_size": 14.1, "mean_absolute_difference_in_changes_between_members_as_percent_of_their_mean_size": 47.5}, "B2GP-PLYP-D3(BJ) against ωB97M-V": {"on_each_member's_sign": {"agree": 13, "disagree": 0}, "on_each_pair's_order": {"agree": 53, "disagree": 14, "too_close_to_tell": 11}, "mean_difference": 1.74, "mean_absolute_difference_as_percent_of_the_mean_size": 25.8, "mean_absolute_difference_in_changes_between_members_as_percent_of_their_mean_size": 65.0}}}, {"quantity": "the adiabatic electron affinity, in eV", "methods_and_checks": ["Single points in PySCF, in a triple-zeta basis with diffuse functions (quadruple zeta for CCSD(T)), on ωB97X-D3(BJ) structures, with a shared spin–orbit shift and, unless the value is vertical, zero-point energy. A member may never have been made. Each ion has the lowest form that any start reached. Other isomers weren't searched for, and may lie lower. The check that follows covers only the members that are marked as within it. On 36 measured adiabatic electron affinities of transition metals' compounds (mostly oxides and carbonyls, with only two halides), ωB97M-V is off by a mean of 0.20 eV (9.8%), which passes the limit of 12% that was set beforehand, as do its trends."], "members": [{"member": "Cr(C2H4)(CO)4 (L = C2H4, ethylene)", "note": "In the reference determinant of B2GP-PLYP-D3(BJ), Cr(C2H4)(CO)4⁻ is a mixture of spins (⟨S²⟩ is 1.09, against 0.75 for a pure doublet), which makes B2GP-PLYP-D3(BJ) less sure.", "ωB97M-V": 1.4, "PBE0-D3(BJ)": 1.64, "r²SCAN-D4": 1.83, "B2GP-PLYP-D3(BJ)": 1.19}, {"member": "Cr(C2Me2)(CO)4 (L = C2Me2, 2-butyne)", "note": "In the reference determinant of B2GP-PLYP-D3(BJ), Cr(C2Me2)(CO)4⁻ is a mixture of spins (⟨S²⟩ is 0.92, against 0.75 for a pure doublet), which makes B2GP-PLYP-D3(BJ) less sure.", "ωB97M-V": 0.87, "PBE0-D3(BJ)": 1.13, "r²SCAN-D4": 1.26, "B2GP-PLYP-D3(BJ)": 0.84}, {"member": "Cr(CO)5 (L = CO, carbonyl)", "note": "It's within the check. In the reference determinant of B2GP-PLYP-D3(BJ), Cr(CO)5⁻ is a mixture of spins (⟨S²⟩ is 1.06, against 0.75 for a pure doublet), which makes B2GP-PLYP-D3(BJ) less sure.", "ωB97M-V": 1.89, "PBE0-D3(BJ)": 2.22, "r²SCAN-D4": 2.42, "B2GP-PLYP-D3(BJ)": 1.79}, {"member": "Cr(CO)4(N2) (L = N2, dinitrogen)", "note": "In B2GP-PLYP-D3(BJ) the vertical affinity is above the adiabatic one, by up to 0.56 eV in electronic energy, which a method's own lowest structures and states couldn't give. These are single points on ωB97X-D3(BJ)'s, so at least one of the two values is poor there. In the reference determinant of B2GP-PLYP-D3(BJ), Cr(CO)4(N2)⁻ is a mixture of spins (⟨S²⟩ is 1.17, against 0.75 for a pure doublet), which makes B2GP-PLYP-D3(BJ) less sure.", "ωB97M-V": 1.64, "PBE0-D3(BJ)": 2.04, "r²SCAN-D4": 2.28, "B2GP-PLYP-D3(BJ)": 1.37}, {"member": "Cr(CO)4(CNMe) (L = CNMe, methyl isocyanide)", "note": "In the reference determinant of B2GP-PLYP-D3(BJ), Cr(CO)4(CNMe)⁻ is a mixture of spins (⟨S²⟩ is 1.19, against 0.75 for a pure doublet), which makes B2GP-PLYP-D3(BJ) less sure.", "ωB97M-V": 1.35, "PBE0-D3(BJ)": 1.68, "r²SCAN-D4": 1.92, "B2GP-PLYP-D3(BJ)": 0.98}, {"member": "Cr(CO)4(PF3) (L = PF3, trifluorophosphine)", "note": "In the reference determinant of B2GP-PLYP-D3(BJ), Cr(CO)4(PF3)⁻ is a mixture of spins (⟨S²⟩ is 0.94, against 0.75 for a pure doublet), which makes B2GP-PLYP-D3(BJ) less sure.", "ωB97M-V": 2.15, "PBE0-D3(BJ)": 2.41, "r²SCAN-D4": 2.57, "B2GP-PLYP-D3(BJ)": 2.36}, {"member": "Cr(CO)4(PH3) (L = PH3, phosphine)", "note": "In B2GP-PLYP-D3(BJ) the vertical affinity is above the adiabatic one, by up to 0.32 eV in electronic energy, which a method's own lowest structures and states couldn't give. These are single points on ωB97X-D3(BJ)'s, so at least one of the two values is poor there. In the reference determinant of B2GP-PLYP-D3(BJ), Cr(CO)4(PH3)⁻ is a mixture of spins (⟨S²⟩ is 1.08, against 0.75 for a pure doublet), which makes B2GP-PLYP-D3(BJ) less sure.", "ωB97M-V": 1.49, "PBE0-D3(BJ)": 1.78, "r²SCAN-D4": 1.97, "B2GP-PLYP-D3(BJ)": 1.32}, {"member": "Cr(CO)4(PMe3) (L = PMe3, trimethylphosphine)", "note": "In the reference determinant of B2GP-PLYP-D3(BJ), Cr(CO)4(PMe3)⁻ is a mixture of spins (⟨S²⟩ is 1.05, against 0.75 for a pure doublet), which makes B2GP-PLYP-D3(BJ) less sure.", "ωB97M-V": 1.34, "PBE0-D3(BJ)": 1.59, "r²SCAN-D4": 1.78, "B2GP-PLYP-D3(BJ)": 1.23}, {"member": "Cr(CO)4(NH3) (L = NH3, ammine)", "ωB97M-V": 0.93, "PBE0-D3(BJ)": 1.21, "r²SCAN-D4": 1.4, "B2GP-PLYP-D3(BJ)": 1.18}, {"member": "Cr(CO)4(NMe3) (L = NMe3, trimethylamine)", "note": "In the reference determinant of B2GP-PLYP-D3(BJ), Cr(CO)4(NMe3)⁻ is a mixture of spins (⟨S²⟩ is 1.06, against 0.75 for a pure doublet), which makes B2GP-PLYP-D3(BJ) less sure.", "ωB97M-V": 0.98, "PBE0-D3(BJ)": 1.23, "r²SCAN-D4": 1.42, "B2GP-PLYP-D3(BJ)": 0.82}, {"member": "Cr(CO)4(NCMe) (L = NCMe, acetonitrile)", "note": "Cr(CO)4(NCMe)⁻ has 1 stretched or broken Cr–N bond (3.24 Å), 1 stretched or broken C–C bond (3.20 Å) and 2 new Cr–C contacts at a bonding distance (2.07, 2.17 Å). So this value isn't comparable with an intact ion's. That form came from a start with a ligand already split, which anions with most other ligands didn't have. The methods disagree on the form of Cr(CO)4(NCMe)⁻: another is lower in B2GP-PLYP-D3(BJ), by up to 0.33 eV. The double hybrid lies 1.19 eV outside the other functionals' range for this value. Either side may be wrong, as where one determinant describes a species badly. Its own record has more doubts.", "ωB97M-V": 1.83, "PBE0-D3(BJ)": 1.62, "r²SCAN-D4": 1.65, "B2GP-PLYP-D3(BJ)": 0.42}, {"member": "Cr(CO)4(OH2) (L = OH2, aqua)", "ωB97M-V": 0.99, "PBE0-D3(BJ)": 1.29, "r²SCAN-D4": 1.48, "B2GP-PLYP-D3(BJ)": 1.26}, {"member": "Cr(CO)4(SMe2) (L = SMe2, dimethyl sulfide)", "note": "Cr(CO)4(SMe2)⁻ has 1 stretched or broken C–S bond (3.52 Å) and 1 new Cr–C contact at a bonding distance (2.18 Å). So this value isn't comparable with an intact ion's. That form came from a start with a ligand already split, which anions with most other ligands didn't have. The methods disagree on the form of Cr(CO)4(SMe2)⁻: another is lower in B2GP-PLYP-D3(BJ), by up to 0.40 eV. The double hybrid lies 1.24 eV outside the other functionals' range for this value. Either side may be wrong, as where one determinant describes a species badly. Its own record has more doubts.", "ωB97M-V": 1.78, "PBE0-D3(BJ)": 1.74, "r²SCAN-D4": 1.87}]}, {"quantity": "the peak of the total cross section for ionisation by electrons, in Å²", "methods_and_checks": ["The binary-encounter-Bethe (BEB) model, on PySCF's Hartree–Fock orbitals with its threshold moved to DFT's ionisation energy, or on G₀W₀'s levels from ωB97X-D3(BJ). Both have core potentials beyond Ne. On 1 measured peak cross section of a transition metal's compound, BEB on Hartree–Fock's levels is off by 0.30 Å² (2.0%), but that is too few to judge."], "members": [{"member": "Cr(C2H4)(CO)4 (L = C2H4, ethylene)", "BEB on Hartree–Fock's levels": 18.6, "BEB on G₀W₀'s levels": 22.1}, {"member": "Cr(C2Me2)(CO)4 (L = C2Me2, 2-butyne)", "BEB on Hartree–Fock's levels": 22.5, "BEB on G₀W₀'s levels": 26.5}, {"member": "Cr(CO)5 (L = CO, carbonyl)", "BEB on Hartree–Fock's levels": 16.5, "BEB on G₀W₀'s levels": 19.3}, {"member": "Cr(CO)4(N2) (L = N2, dinitrogen)", "BEB on Hartree–Fock's levels": 16.4, "BEB on G₀W₀'s levels": 19.5}, {"member": "Cr(CO)4(CNMe) (L = CNMe, methyl isocyanide)", "BEB on Hartree–Fock's levels": 20.6, "BEB on G₀W₀'s levels": 24.0}, {"member": "Cr(CO)4(PF3) (L = PF3, trifluorophosphine)", "BEB on Hartree–Fock's levels": 18.6, "BEB on G₀W₀'s levels": 22.0}, {"member": "Cr(CO)4(PH3) (L = PH3, phosphine)", "BEB on Hartree–Fock's levels": 18.3, "BEB on G₀W₀'s levels": 21.7}, {"member": "Cr(CO)4(PMe3) (L = PMe3, trimethylphosphine)", "BEB on Hartree–Fock's levels": 25.5, "BEB on G₀W₀'s levels": 30.2}, {"member": "Cr(CO)4(NH3) (L = NH3, ammine)", "BEB on Hartree–Fock's levels": 17.3, "BEB on G₀W₀'s levels": 20.7}, {"member": "Cr(CO)4(NMe3) (L = NMe3, trimethylamine)", "BEB on Hartree–Fock's levels": 23.8, "BEB on G₀W₀'s levels": 28.3}, {"member": "Cr(CO)4(NCMe) (L = NCMe, acetonitrile)", "BEB on Hartree–Fock's levels": 20.8, "BEB on G₀W₀'s levels": 24.2}, {"member": "Cr(CO)4(OH2) (L = OH2, aqua)", "BEB on Hartree–Fock's levels": 16.9, "BEB on G₀W₀'s levels": 19.9}, {"member": "Cr(CO)4(SMe2) (L = SMe2, dimethyl sulfide)", "BEB on Hartree–Fock's levels": 23.3, "BEB on G₀W₀'s levels": 27.0}], "agreement": {"BEB on G₀W₀'s levels against BEB on Hartree–Fock's levels": {"on_each_member's_sign": {"agree": 13, "disagree": 0}, "on_each_pair's_order": {"agree": 76, "disagree": 1, "too_close_to_tell": 1}, "mean_difference": 3.56, "mean_absolute_difference_as_percent_of_the_mean_size": 17.9, "mean_absolute_difference_in_changes_between_members_as_percent_of_their_mean_size": 16.9}}}, {"quantity": "the mean static electronic polarisability, in Å³", "methods_and_checks": ["ωB97M-V without its VV10 term, in PySCF, with all electrons in x2c-TZVPPall and diffuse functions. The polarisability is the electronic part alone, from the dipole in small static fields. The check that follows covers only the members that are marked as within it. On 16 measured polarisabilities (of hydrides, halides, three metallocenes and OsO4), ωB97M-V is off by a mean of 0.31 Å³ (3.6%), which passes the limit of 6% that was set beforehand, as do its trends."], "members": [{"member": "Cr(C2H4)(CO)4 (L = C2H4, ethylene)", "ωB97M-V": 18.0}, {"member": "Cr(C2Me2)(CO)4 (L = C2Me2, 2-butyne)", "ωB97M-V": 21.0}, {"member": "Cr(CO)5 (L = CO, carbonyl)", "ωB97M-V": 16.8}, {"member": "Cr(CO)4(N2) (L = N2, dinitrogen)", "ωB97M-V": 17.0}, {"member": "Cr(CO)4(CNMe) (L = CNMe, methyl isocyanide)", "ωB97M-V": 20.4}, {"member": "Cr(CO)4(PF3) (L = PF3, trifluorophosphine)", "ωB97M-V": 17.9}, {"member": "Cr(CO)4(PH3) (L = PH3, phosphine)", "ωB97M-V": 18.8}, {"member": "Cr(CO)4(PMe3) (L = PMe3, trimethylphosphine)", "ωB97M-V": 23.9}, {"member": "Cr(CO)4(NH3) (L = NH3, ammine)", "ωB97M-V": 16.1}, {"member": "Cr(CO)4(NMe3) (L = NMe3, trimethylamine)", "ωB97M-V": 20.9}, {"member": "Cr(CO)4(NCMe) (L = NCMe, acetonitrile)", "ωB97M-V": 20.1}, {"member": "Cr(CO)4(OH2) (L = OH2, aqua)", "ωB97M-V": 15.4}, {"member": "Cr(CO)4(SMe2) (L = SMe2, dimethyl sulfide)", "ωB97M-V": 21.5}]}]}